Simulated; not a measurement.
{"formula": "Ba2Cu3O6", "space_group": "P2/m", "property": "magnetic ground state among collinear orders", "method": {"name": "r²SCAN", "program": "dft", "known_error": "On insulators without a U in our tests, it told rightly whether a magnet has a net moment or is an antiferromagnet in 124 of 135, missed measured ordered moments by 0.4 μB on average, and gave an order to 9 of 22 that really have none. Its competing phases and elements may have used any of our builds. Put on one zero, their energies agreed within 0.13 meV per atom in nine of ten, but about one magnetic run in fifty ended in another state."}, "notes": ["The moments are spins alone, and a site's is that within a sphere whose radius is about 0.4 of its atom's shortest bond.", "A label such as Cu1 counts that element's sites, in the structure's order."], "caution": "Some of these results are doubtful; see the notes after them.", "structure": {"cell": {"a": 8.202, "b": 7.402, "c": 11.717, "beta": 103.64}, "sites": [["Ba", "2m", 0.0106, 0, 0.2492], ["Ba", "2m", 0.4543, 0, 0.2535], ["Ba", "2n", 0.1507, 0.5, 0.2473], ["Ba", "2n", 0.2908, 0.5, 0.7502], ["Cu", "2i", 0, 0.2504, 0], ["Cu", "2l", 0.5, 0.2444, 0.5], ["Cu", "4o", 0.1646, 0.2519, 0.5], ["Cu", "4o", 0.3334, 0.2484, -0.0002], ["O", "4o", 0.0366, 0.2698, 0.6092], ["O", "4o", 0.136, 0.2651, 0.8881], ["O", "4o", 0.2117, 0.2359, 0.1114], ["O", "4o", 0.2842, 0.2306, 0.3877], ["O", "4o", 0.3616, 0.2451, 0.6089], ["O", "4o", 0.4645, 0.2472, 0.8933]], "relaxed_in": "r²SCAN", "starting_structure": "a calculated one from the Alexandria database"}, "values": {"magnetic_order": "antiferromagnetic", "kind_of_order_is_decided_in_this_method": true, "net_moment_μB_per_formula_unit": 0.0, "site_moments_μB": {"Cu1": [0.56, -0.56], "Cu2": [0.57, -0.57], "Cu3": [0.04, -0.04], "Cu4": [0.03, -0.03], "O2": [0.08, -0.08], "O3": [0.08, -0.08], "O4": [0.09, -0.09], "O5": [0.08, -0.08]}, "list_of_orders": [{"order": "the ground state's order (spins opposed in all of the Cu2–Cu2 pairs at 3.62 Å, all of the Cu1–Cu1 pairs at 3.70 Å and none of the Cu1–Cu2 pairs at 6.31 Å)", "energy_meV_per_magnetic_atom": -3.8}, {"order": "spins opposed in all of the Cu2–Cu2 pairs at 3.62 Å, none of the Cu1–Cu1 pairs at 3.70 Å and half of the Cu1–Cu2 pairs at 6.31 Å", "energy_meV_per_magnetic_atom": -2.5}, {"order": "spins opposed in none of the Cu2–Cu2 pairs at 3.62 Å, half of the Cu1–Cu1 pairs at 3.70 Å and all of the Cu1–Cu2 pairs at 6.31 Å", "energy_meV_per_magnetic_atom": -2.3}, {"order": "parallel spins", "energy_meV_per_magnetic_atom": 0}]}, "ground_state": {"method": "r²SCAN", "program": "dft", "energy_above_hull_meV_per_atom": 0}, "notes_on_the_results": {"notes": ["By their coarse meshes of k-points, the list's energies can be several meV off.", "Spins are opposed in all of the Cu2–Cu2 pairs at 3.62 Å and in all of the Cu1–Cu1 pairs at 3.70 Å. The spins form alternating (010) layers, 3.7 Å apart.", "This is the lowest state found from 17 collinear starts. The list's distances and energies, per magnetic atom, are from rougher runs with fewer k-points, on the structure relaxed from parallel spins. With the full k-points, and relaxed only where that promised a gain, this state lies 3.9 meV per magnetic atom below parallel spins. Relaxing this order promised next to no gain, so its structure is the one to which the parallel start relaxed. The list leaves out further states, from −1.9 up. The atoms that count as magnetic here are 1/3 of the Cu.", "Without a U, the gap in r²SCAN of a compound with moments on an open d shell can be several times too narrow."]}}